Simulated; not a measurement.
{"formula": "PdRh3Te6", "space_group": "R3", "property": "electric field gradients and quadrupole couplings", "method": {"name": "r²SCAN", "program": "our DFT code", "known_error": "In our tests on 74 crystals, 83 quadrupole couplings of various elements lay typically 10% from the measured ones, and within 25% four times in five, though small ones can be far off."}, "notes": ["The gradients are for atoms at rest. Vzz is the tensor's principal value of largest size. A coupling is the size of eQVzz/h, for the isotope's tabulated quadrupole moment Q (Stone, IAEA, INDC(NDS)-0833, 2021). A site's number counts its element's sites in the structure's order.", "Spin–orbit coupling is left out, which can move the gradients at and beside Te. In our tests it moved some heavy elements' by next to nothing, and Bi's in Bi₂Se₃ by over half.", "The gradient at Pd is what is left of large parts that cancel. In our repeats of gradients over 0.3 × 10²¹ V/m² that passed our other checks, our DFT code's and VASP's sizes differed by over a quarter at 3 of 36 sites of Pd and 12 of 55 of Pt."], "values": {"sites": {"Pd": {"Vzz_1e21_V_per_m2": 0.63, "asymmetry": 0.0, "Vzz_axis": "along c", "isotope": "105Pd", "quadrupole_coupling_size_MHz": 10.0, "highest_NQR_line_MHz": 3.01}, "Rh1": {"Vzz_1e21_V_per_m2": null}, "Rh2": {"Vzz_1e21_V_per_m2": 1.31, "asymmetry": 0.0}, "Rh3": {"Vzz_1e21_V_per_m2": 0.88, "asymmetry": 0.0}, "Te1": {"Vzz_1e21_V_per_m2": -23.0, "asymmetry": 0.32}, "Te2": {"Vzz_1e21_V_per_m2": -19.6, "asymmetry": 0.28}}}, "structure": {"cell": {"a": 6.814, "c": 17.664}, "sites": [["Pd", "3a", 0, 0, 0], ["Rh", "3a", 0, 0, 0.2005], ["Rh", "3a", 0, 0, 0.5009], ["Rh", "3a", 0, 0, 0.7018], ["Te", "9b", 0.0002, 0.6946, 0.1022], ["Te", "9b", 0.0369, 0.3648, 0.2669]], "relaxed_in": "r²SCAN", "starting_structure": "a calculated one from the Alexandria database"}, "ground_state": {"method": "r²SCAN", "program": "our DFT code", "energy_above_hull_meV_per_atom": 63, "magnetic_order": "none"}, "notes_on_the_results": {"notes": ["In 10²¹ V/m², Vzz comes out as +0.14 (asymmetry 0.00) at Rh1. That isn't given as a value, since it changes much with the k-points.", "By Löwdin's projections, Pd's d orbitals hold 9.21 electrons, and dxy + dx²−y² − (dxz + dyz)/2 − dz² is −0.02, with z along the axis of Vzz. These counts move charge from anions to cations, so they compare only between sites with like neighbours, and to about 0.03 electron. A positive imbalance makes Vzz more positive, but uneven p orbitals, which aren't counted, often outweigh it.", "At Rh2, Rh3, Te1 and Te2, a coarser mesh of k-points may change the gradient by up to a quarter, or by 0.04 × 10²¹ V/m² where it is small."]}, "run_times": {"this_property": ["Our DFT code, r²SCAN single point with electric field gradients, 2 runs (10 atoms): 33 s (10×10×10 k-mesh) and 44 s (12×12×12 k-mesh) on 16 vCPUs.", "Our DFT code, r²SCAN single point (10 atoms, 432 k-points): 21 s on 16 vCPUs (AMD EPYC).", "Together these used 26 vCPU-minutes."]}}